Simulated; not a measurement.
{"formula": "Ga2GeO5", "space_group": "Pnnm", "property": "Seebeck coefficient against doping and temperature", "of": {"carriers": "holes"}, "method": {"name": "Boltzmann equation at a constant relaxation time, on r²SCAN's bands with spin–orbit coupling", "program": "The DFT code and BoltzTraP2 26.3.1", "known_error": "In our only tests with gaps over 1 eV in r²SCAN, on three oxides and TiCoSb, whose gaps reach 2.2 eV, it fell short of all 14 measured coefficients, typically by a third. Our checks add no k-points between the lines that a note describes, so a value can occasionally be off by several times what they show, above all where many bands cross near an edge, as in a supercell."}, "notes": ["Each mass is that of one parabolic band with as many holes and the same conductivity or Seebeck coefficient.", "The values without an axis are for grains of all orientations side by side.", "While one sign of carrier conducts, the coefficient depends on how the relaxation time changes with energy, and not on its length. The second set of values has scattering in proportion to the density of states, which in doped crystals missed measurements by more, nearly always falling short, and sometimes had the wrong sign.", "Doping only moves the Fermi level in the static crystal's bands, which is crude at 10²¹ per cm³. Phonon drag and polarons are left out, and whether the crystal can be so doped or so heated isn't calculated.", "The remaining notes are on the crystal's structure and ground state.", "The gap in r²SCAN is typically 20 to 30% too narrow, by our tests."], "caution": "Some of these results are doubtful; see the notes after them.", "values": {"net_doping_per_cm3": [1e+18, 1e+19, 1e+20, 1e+21], "seebeck_coefficient_microvolt_per_K": {"300 K": [715, 517, 321, 142], "600 K": [793, 595, 397, 202], "900 K": [837, 638, 440, 244]}, "seebeck_coefficient_with_scattering_by_density_of_states_microvolt_per_K": {"300 K": [649, 451, 255, 80], "600 K": [750, 552, 354, 168], "900 K": [809, 611, 413, 222]}, "seebeck_coefficient_by_axis_microvolt_per_K": {"a": {"300 K": [704, 506, 311, 136], "600 K": [790, 592, 394, 201], "900 K": [831, 633, 434, 238]}, "b": {"300 K": [717, 519, 323, 141], "600 K": [789, 591, 392, 197], "900 K": [829, 630, 432, 235]}, "c": {"300 K": [null, null, null, null], "600 K": [null, null, null, null], "900 K": [null, null, null, null]}}, "conductivity_over_relaxation_time_1e18_per_ohm_m_s": {"300 K": [0.0052, 0.052, 0.51, 4.3], "600 K": [0.0034, 0.034, 0.33, 3.0], "900 K": [0.0026, 0.026, 0.25, 2.4]}, "conductivity_over_relaxation_time_by_axis_1e18_per_ohm_m_s": {"a": {"300 K": [0.0046, 0.046, 0.44, 3.6], "600 K": [0.0028, 0.028, 0.28, 2.5], "900 K": [0.0021, 0.021, 0.21, 2.0]}, "b": {"300 K": [0.0094, 0.094, 0.92, 8.0], "600 K": [0.006, 0.06, 0.59, 5.4], "900 K": [0.0045, 0.045, 0.44, 4.1]}, "c": {"300 K": [null, null, null, null], "600 K": [null, null, null, null], "900 K": [null, null, null, null]}}, "fermi_level_below_the_valence_band_top_eV": {"300 K": [-0.15, -0.09, -0.03, 0.04], "600 K": [-0.37, -0.25, -0.13, 0.0], "900 K": [-0.61, -0.43, -0.25, -0.06]}, "conductivity_mass_in_electron_masses": {"300 K": [5.4, 5.4, 5.5, 6.5], "600 K": [8.4, 8.4, 8.5, 9.4], "900 K": [11, 11, 11, 12]}, "seebeck_mass_in_electron_masses": {"300 K": [5.6, 5.6, 5.6, 5.6], "600 K": [5.1, 5.1, 5.1, 4.9], "900 K": [4.8, 4.8, 4.8, 4.7]}, "highest_power_factor_over_relaxation_time_1e10_W_per_m_K2_s": {"300 K": 8.9, "600 K": 12, "900 K": 14}, "doping_at_that_power_factor_per_cm3": {"300 K": 7e+20, "600 K": 1e+21, "900 K": 1e+21}, "seebeck_coefficient_at_that_power_factor_microvolt_per_K": {"300 K": 166, "600 K": 202, "900 K": 244}, "gap_of_these_bands_eV": 3.29}, "structure": {"cell": {"a": 8.12, "b": 8.286, "c": 5.842}, "sites": [["Ga", "4e", 0, 0, 0.2437], ["Ga", "4g", 0.1304, 0.3601, 0], ["Ge", "4g", 0.2464, 0.7511, 0], ["O", "4g", 0.0741, 0.1367, 0], ["O", "4g", 0.1003, 0.5983, 0], ["O", "4g", 0.4309, 0.638, 0], ["O", "8h", 0.229, 0.8732, 0.2439]], "relaxed_in": "r²SCAN", "starting_structure": "a calculated one from the Materials Cloud three-dimensional crystals database, as copied in the data set Massive Atomic Diversity"}, "ground_state": {"method": "r²SCAN", "program": "dft", "energy_above_hull_meV_per_atom": 14, "magnetic_order": "none"}, "notes_on_the_results": {"notes": ["The holes are so heavy that they may hop rather than move in bands, which the calculation assumes.", "The bands have a gap of 3.29 eV, against a gap of 3.29 eV without spin–orbit coupling.", "Within 0.3 eV of their top, the valence bands have maxima at Γ (one valley), at the zone-boundary point k = (0.5, 0, 0.5) (one valley, 0.08 eV lower), at the zone-boundary point k = (0.5, 0.5, 0) (one valley, 0.10 eV lower), at Γ (one valley, 0.16 eV lower) and further off at other points. Here k is in the reciprocal axes of the conventional cell. Valleys with a barrier of under 15 meV between them count as one. Where two bands cross, the interpolation can make the crossing look like a valley.", "The sums count the calculated bands' states within 1.2 eV of the band edges, with BoltzTraP2's limit on the Fermi function's argument (fd._FD_XMAX) set to 60. For the second set, our script finds the mean squared velocity at each energy in bins of 0.005 meV, on up to eight randomly shifted k-meshes.", "BoltzTraP2 interpolated the bands from 309 k-points that symmetry leaves distinct, and misses further points near the edges by about 1 meV. The crystal's lattice planes lie up to 8.3 Å apart, so each k-point near a band edge was put on a line of 12 across the zone, at right angles to those planes. As a check, the sums were repeated with lines of half as many, and with a Fourier series that is smoother from one line to the next, each time with other random shifts. That changes the given tables of Seebeck coefficients and conductivities by 5% or less, with a coefficient's size taken as at least 86 μV/K and at most 500. Any that it changes by over 5%, or doesn't give, is null, as is an axis's coefficient wherever its conductivity is. So is any mass or power factor that rests on one, or itself changes by over 10%, or whose best doping isn't settled.", "The highest power factor is sought among the dopings of 10¹⁷ to 10²¹ per cm³ that give the coefficient the carriers' own sign, and leave the Fermi level within 0.5 eV of the gap. At 600 and 900 K it is still rising at one of those limits."]}, "run_times": {"this_property": ["r²SCAN+SOC single point with band energies, 5 runs (32 atoms, 24 k-points): from 34 s (bands at 29 k-points) to 3.5 min (bands at 112 k-points) on 16 vCPUs, summing to 7.8 min.", "BoltzTraP2, band interpolation and Boltzmann transport, 3 runs (32 atoms, 18 bands): from 18 s (309 irreducible k-points) to 20 s (208 irreducible k-points) on 4 vCPUs (AMD EPYC), summing to 57 s.", "BoltzTraP2, band interpolation and search for valleys (32 atoms, 18 bands, 92 irreducible k-points): 2 s on 4 vCPUs (AMD EPYC).", "Together these used 2.1 vCPU-hours."]}}